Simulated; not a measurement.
{"formula": "VO2", "space_group": "P1", "property": "electric field gradients and quadrupole couplings", "method": {"name": "r²SCAN+U (U = 1 eV on V)", "program": "dft", "known_error": "In our tests on 74 crystals, none a known magnet or with a U, 83 quadrupole couplings lay typically 10% from the measured ones, but small ones can be far off, and in four salts with nearly degenerate d orbitals Fe's Mössbauer splittings were mostly 1.6 to 3 times too large."}, "notes": ["The gradients are for atoms at rest. Vzz is the tensor's principal value of largest size. A coupling is the size of eQVzz/h, for the isotope's tabulated quadrupole moment Q (Stone, IAEA, INDC(NDS)-0833, 2021). A site's number counts its element's sites in the structure's order.", "The gradients are those of the magnetic state, whose order, uneven filling of the orbitals or slight distortion can give a site a gradient or an asymmetry that the structure's symmetry forbids. Where it makes a site's atoms differ, the largest is given. An NQR line leaves out the hyperfine field of that order, which would split it.", "The remaining notes are on the crystal's structure and ground state.", "r²SCAN+U can choose the wrong magnetic order, or give one to a crystal that really has none.", "A U can give moments to a compound with one d electron that really has none, as it does the metal SrVO₃, and VO₂, whose ions really pair.", "With a U, an order of the d orbitals can distort a crystal far more than it really does."], "caution": "Some of these results are doubtful; see the notes after them.", "values": {"sites": {"V1": {"Vzz_1e21_V_per_m2": -2.43, "asymmetry": 0.77, "Vzz_axis": "at 89° to its shortest bond (to O)", "isotope": "51V", "quadrupole_coupling_size_MHz": 3.06, "highest_NQR_line_MHz": 0.614}, "V2": {"Vzz_1e21_V_per_m2": 5.21, "asymmetry": 0.28, "Vzz_axis": "at 40° to its shortest bond (to O)", "isotope": "51V", "quadrupole_coupling_size_MHz": 6.55, "highest_NQR_line_MHz": 1.39}, "V3": {"Vzz_1e21_V_per_m2": 8.9, "asymmetry": 0.4, "Vzz_axis": "towards a neighbouring O", "isotope": "51V", "quadrupole_coupling_size_MHz": 11.2, "highest_NQR_line_MHz": 2.36}, "V4": {"Vzz_1e21_V_per_m2": 7.41, "asymmetry": 0.97, "isotope": "51V", "quadrupole_coupling_size_MHz": 9.31, "highest_NQR_line_MHz": 1.79}, "V5": {"Vzz_1e21_V_per_m2": 6.1, "asymmetry": 0.96, "Vzz_axis": "towards a neighbouring O", "isotope": "51V", "quadrupole_coupling_size_MHz": 7.67, "highest_NQR_line_MHz": 1.48}, "V6": {"Vzz_1e21_V_per_m2": 3.77, "asymmetry": 0.36, "Vzz_axis": "at 34° to its shortest bond (to O)", "isotope": "51V", "quadrupole_coupling_size_MHz": 4.74, "highest_NQR_line_MHz": 1.0}, "V7": {"Vzz_1e21_V_per_m2": 7.37, "asymmetry": 0.24, "Vzz_axis": "at 26° to its shortest bond (to O)", "isotope": "51V", "quadrupole_coupling_size_MHz": 9.26, "highest_NQR_line_MHz": 1.97}, "O1": {"Vzz_1e21_V_per_m2": -2.43, "asymmetry": 0.58, "isotope": "17O", "quadrupole_coupling_size_MHz": 1.5, "highest_NQR_line_MHz": 0.426}, "O2": {"Vzz_1e21_V_per_m2": -2.32, "asymmetry": 0.51, "isotope": "17O", "quadrupole_coupling_size_MHz": 1.44, "highest_NQR_line_MHz": 0.411}, "O3": {"Vzz_1e21_V_per_m2": -2.43, "asymmetry": 0.51, "isotope": "17O", "quadrupole_coupling_size_MHz": 1.5, "highest_NQR_line_MHz": 0.431}, "O4": {"Vzz_1e21_V_per_m2": -3.51, "asymmetry": 0.48, "isotope": "17O", "quadrupole_coupling_size_MHz": 2.17, "highest_NQR_line_MHz": 0.626}, "O5": {"Vzz_1e21_V_per_m2": -3.74, "asymmetry": 0.81, "isotope": "17O", "quadrupole_coupling_size_MHz": 2.31, "highest_NQR_line_MHz": 0.631}, "O6": {"Vzz_1e21_V_per_m2": 3.69, "asymmetry": 0.99, "isotope": "17O", "quadrupole_coupling_size_MHz": 2.29, "highest_NQR_line_MHz": 0.606}, "O7": {"Vzz_1e21_V_per_m2": 1.01, "asymmetry": 0.74, "isotope": "17O", "quadrupole_coupling_size_MHz": 0.627, "highest_NQR_line_MHz": 0.173}, "O8": {"Vzz_1e21_V_per_m2": 3.42, "asymmetry": 0.94, "isotope": "17O", "quadrupole_coupling_size_MHz": 2.12, "highest_NQR_line_MHz": 0.565}, "O9": {"Vzz_1e21_V_per_m2": -3.13, "asymmetry": 0.92, "isotope": "17O", "quadrupole_coupling_size_MHz": 1.94, "highest_NQR_line_MHz": 0.519}, "O10": {"Vzz_1e21_V_per_m2": -3.1, "asymmetry": 0.86, "isotope": "17O", "quadrupole_coupling_size_MHz": 1.92, "highest_NQR_line_MHz": 0.519}, "O11": {"Vzz_1e21_V_per_m2": -3.36, "asymmetry": 0.79, "isotope": "17O", "quadrupole_coupling_size_MHz": 2.08, "highest_NQR_line_MHz": 0.57}, "O12": {"Vzz_1e21_V_per_m2": -4.28, "asymmetry": 0.63, "isotope": "17O", "quadrupole_coupling_size_MHz": 2.65, "highest_NQR_line_MHz": 0.746}, "O13": {"Vzz_1e21_V_per_m2": 1.85, "asymmetry": 0.76, "isotope": "17O", "quadrupole_coupling_size_MHz": 1.14, "highest_NQR_line_MHz": 0.315}, "O14": {"Vzz_1e21_V_per_m2": -2.31, "asymmetry": 0.63, "isotope": "17O", "quadrupole_coupling_size_MHz": 1.43, "highest_NQR_line_MHz": 0.402}}}, "structure": {"cell": {"a": 4.527, "b": 7.328, "c": 7.349, "alpha": 60.96, "beta": 89.51, "gamma": 89.96}, "sites": [["V", "1a", 0, 0, 0], ["V", "1a", 0.0004, 0.6836, 0.8184], ["V", "1a", 0.4875, 0.601, 0.2102], ["V", "1a", 0.4916, 0.391, 0.688], ["V", "1a", 0.5051, 0.8527, 0.4249], ["V", "1a", 0.5069, 0.2873, 0.1165], ["V", "1a", 0.9883, 0.1641, 0.5202], ["O", "1a", 0.2331, 0.8999, 0.5714], ["O", "1a", 0.2362, 0.1947, 0.732], ["O", "1a", 0.2385, 0.7512, 0.0238], ["O", "1a", 0.2531, 0.0412, 0.1554], ["O", "1a", 0.2626, 0.4765, 0.8712], ["O", "1a", 0.2699, 0.3287, 0.296], ["O", "1a", 0.3213, 0.6066, 0.444], ["O", "1a", 0.7294, 0.2265, 0.9277], ["O", "1a", 0.7292, 0.813, 0.2033], ["O", "1a", 0.7349, 0.6551, 0.6425], ["O", "1a", 0.7393, 0.0944, 0.3472], ["O", "1a", 0.749, 0.5218, 0.0557], ["O", "1a", 0.7506, 0.363, 0.4919], ["O", "1a", 0.8374, 0.9432, 0.7805]], "relaxed_in": "r²SCAN+U (U = 1 eV on V)", "starting_structure": "a calculated one from the Open Quantum Materials Database"}, "ground_state": {"method": "r²SCAN+U", "program": "dft", "energy_above_hull_meV_per_atom": 33, "magnetic_order": "ferromagnetic"}, "notes_on_the_results": {"notes": ["By Löwdin's projections, V3's d orbitals hold 3.21 electrons, and dxy + dx²−y² − (dxz + dyz)/2 − dz² is +0.40, with z along the axis of Vzz; V4's d orbitals hold 3.17 electrons, and dxy + dx²−y² − (dxz + dyz)/2 − dz² is +0.50, with z along the axis of Vzz; V7's d orbitals hold 3.13 electrons, and dxy + dx²−y² − (dxz + dyz)/2 − dz² is +0.51, with z along the axis of Vzz. These counts move charge from anions to cations, so they compare only between sites with like neighbours, and to about 0.03 electron. A positive imbalance makes Vzz more positive, but uneven p orbitals, which aren't counted, often outweigh it.", "Where the asymmetry is near 1, Vzz's sign and axis say little.", "The remaining notes are on the crystal's structure and ground state.", "The crystal's relaxation began in space group P3 with 21 atoms in the primitive cell, and didn't keep that symmetry.", "The crystal lies 33 meV per atom above another structure of this formula, one from our own calculations in space group P2_1/c.", "Another structure of this formula, a measured one (COD 3000344) in space group P2_1/c, lies 24 meV per atom below the crystal.", "The electrons with a U may settle in several states, and this is the lowest that a search found in this cell."]}, "run_times": {"this_property": ["r²SCAN+U single point with electric field gradients (21 atoms, 200 k-points, spin-polarised): 87 s on 16 vCPUs (AMD EPYC).", "r²SCAN+U single point (21 atoms, 200 k-points, spin-polarised): 1.8 min on 16 vCPUs (AMD EPYC).", "Together these used 52 vCPU-minutes."]}}